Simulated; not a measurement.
{"formula": "MgZn2F6", "space_group": "P4_2/mnm", "property": "infrared spectrum", "method": {"name": "r²SCAN, from the harmonic vibrations at Γ and the Born charges", "program": "dft", "known_error": "In our tests of r²SCAN on 200 measured infrared and Raman lines of 41 crystals, half of the frequencies were within 1.6% and nine in ten within 7%, soft ones worst, but no intensity was compared with a measurement."}, "notes": ["By symmetry, the optical modes are 4A1g + 2B1g + 4B2g + 6Eg, seen in Raman spectra alone; 4A2u + 8Eu, seen in infrared spectra alone; and A1u + 2A2g + 5B1u + B2u, seen in neither.", "Only a few kinds of bond are examined in naming a mode's motion, so it may also stretch others.", "The lines are at their harmonic, transverse frequencies. Stability away from Γ wasn't calculated. Intensities are areas, averaged over directions and for a mole of the formula as it's written. A relative one has the largest as 100, and is null where symmetry forbids the line. Brackets give the direction of the field that is absorbed. Only the main shares of the kinetic energy are given.", "The remaining notes are on the crystal's structure and ground state.", "The gap of a halide in r²SCAN is typically 25 to 35% too narrow, by our tests."], "values": {"infrared_active_lines": 12, "strongest_line_cm-1": 428, "its_intensity_km_per_mol": 605, "total_intensity_km_per_mol": 2170, "highest_polar_longitudinal_frequency_cm-1": 554, "lines": [{"frequency_cm-1": 67, "symmetry": "B1g", "relative_intensity": null, "raman_active": true, "kinetic_energy": "F 100%"}, {"frequency_cm-1": 94, "symmetry": "Eg", "relative_intensity": null, "raman_active": true, "kinetic_energy": "Zn 88%"}, {"frequency_cm-1": 117, "symmetry": "Eu (⊥ c)", "relative_intensity": 0, "raman_active": false, "kinetic_energy": "Zn 47%, F 32%, Mg 21%"}, {"frequency_cm-1": 135, "symmetry": "A2g", "relative_intensity": null, "raman_active": false, "kinetic_energy": "F 100%"}, {"frequency_cm-1": 136, "symmetry": "B1u", "relative_intensity": null, "raman_active": false, "kinetic_energy": "Zn 75%, F 19%"}, {"frequency_cm-1": 146, "symmetry": "A1u", "relative_intensity": null, "raman_active": false, "kinetic_energy": "F 100%"}, {"frequency_cm-1": 164, "symmetry": "Eg", "relative_intensity": null, "raman_active": true, "kinetic_energy": "F 67%, Zn 33%"}, {"frequency_cm-1": 171, "symmetry": "Eu (⊥ c)", "relative_intensity": 30, "raman_active": false, "kinetic_energy": "F 74%, Zn 25%"}, {"frequency_cm-1": 190, "symmetry": "Eu (⊥ c)", "relative_intensity": 45, "raman_active": false, "kinetic_energy": "F 78%, Zn 18%"}, {"frequency_cm-1": 200, "symmetry": "B2g", "relative_intensity": null, "raman_active": true, "kinetic_energy": "Zn 72%, F 28%"}, {"frequency_cm-1": 204, "symmetry": "Eg", "relative_intensity": null, "raman_active": true, "kinetic_energy": "Zn 62%, F 38%"}, {"frequency_cm-1": 225, "symmetry": "B2u", "relative_intensity": null, "raman_active": false, "kinetic_energy": "F 100%"}, {"frequency_cm-1": 234, "symmetry": "A1g", "relative_intensity": null, "raman_active": true, "kinetic_energy": "Zn 94%"}, {"frequency_cm-1": 237, "symmetry": "B1g", "relative_intensity": null, "raman_active": true, "kinetic_energy": "F 100%"}, {"frequency_cm-1": 259, "symmetry": "B1u", "relative_intensity": null, "raman_active": false, "kinetic_energy": "F 60%, Mg 34%"}, {"frequency_cm-1": 263, "symmetry": "Eg", "relative_intensity": null, "raman_active": true, "kinetic_energy": "F 100%", "motion": "stretches Zn–F"}, {"frequency_cm-1": 267, "symmetry": "A2g", "relative_intensity": null, "raman_active": false, "kinetic_energy": "F 100%"}, {"frequency_cm-1": 279, "symmetry": "Eu (⊥ c)", "relative_intensity": 2, "raman_active": false, "kinetic_energy": "Mg 42%, F 38%, Zn 21%"}, {"frequency_cm-1": 282, "symmetry": "A2u (∥ c)", "relative_intensity": 52, "raman_active": false, "kinetic_energy": "Zn 50%, F 42%", "motion": "stretches Zn–F"}, {"frequency_cm-1": 312, "symmetry": "Eu (⊥ c)", "relative_intensity": 8, "raman_active": false, "kinetic_energy": "Mg 37%, F 32%, Zn 30%"}, {"frequency_cm-1": 330, "symmetry": "Eg", "relative_intensity": null, "raman_active": true, "kinetic_energy": "F 94%", "motion": "stretches Zn–F"}, {"frequency_cm-1": 335, "symmetry": "Eu (⊥ c)", "relative_intensity": 5, "raman_active": false, "kinetic_energy": "F 78%", "motion": "stretches Zn–F"}, {"frequency_cm-1": 354, "symmetry": "A2u (∥ c)", "relative_intensity": 32, "raman_active": false, "kinetic_energy": "F 84%, Mg 15%", "motion": "stretches Zn–F"}, {"frequency_cm-1": 360, "symmetry": "A1g", "relative_intensity": null, "raman_active": true, "kinetic_energy": "F 98%", "motion": "stretches Zn–F"}, {"frequency_cm-1": 377, "symmetry": "Eg", "relative_intensity": null, "raman_active": true, "kinetic_energy": "F 89%", "motion": "stretches Zn–F"}, {"frequency_cm-1": 377, "symmetry": "A1g", "relative_intensity": null, "raman_active": true, "kinetic_energy": "F 97%", "motion": "stretches Mg–F and Zn–F"}, {"frequency_cm-1": 377, "symmetry": "B1u", "relative_intensity": null, "raman_active": false, "kinetic_energy": "F 81%", "motion": "stretches Zn–F"}, {"frequency_cm-1": 386, "symmetry": "B2g", "relative_intensity": null, "raman_active": true, "kinetic_energy": "F 96%", "motion": "stretches Mg–F and Zn–F"}, {"frequency_cm-1": 387, "symmetry": "B1u", "relative_intensity": null, "raman_active": false, "kinetic_energy": "F 96%", "motion": "stretches Zn–F"}, {"frequency_cm-1": 409, "symmetry": "A2u (∥ c)", "relative_intensity": 41, "raman_active": false, "kinetic_energy": "Mg 60%, F 39%", "motion": "stretches Mg–F"}, {"frequency_cm-1": 421, "symmetry": "Eu (⊥ c)", "relative_intensity": 43, "raman_active": false, "kinetic_energy": "F 63%, Mg 36%", "motion": "stretches Mg–F"}, {"frequency_cm-1": 428, "symmetry": "Eu (⊥ c)", "relative_intensity": 100, "raman_active": false, "kinetic_energy": "F 62%, Mg 37%", "motion": "stretches Mg–F"}, {"frequency_cm-1": 462, "symmetry": "B2g", "relative_intensity": null, "raman_active": true, "kinetic_energy": "F 76%, Zn 24%", "motion": "stretches Zn–F"}, {"frequency_cm-1": 484, "symmetry": "A1g", "relative_intensity": null, "raman_active": true, "kinetic_energy": "F 98%", "motion": "stretches Zn–F and Mg–F"}, {"frequency_cm-1": 502, "symmetry": "A2u (∥ c)", "relative_intensity": 2, "raman_active": false, "kinetic_energy": "F 92%", "motion": "stretches Zn–F"}, {"frequency_cm-1": 521, "symmetry": "B2g", "relative_intensity": null, "raman_active": true, "kinetic_energy": "F 100%", "motion": "stretches Zn–F"}, {"frequency_cm-1": 538, "symmetry": "B1u", "relative_intensity": null, "raman_active": false, "kinetic_energy": "Mg 51%, F 45%", "motion": "stretches Mg–F"}]}, "structure": {"cell": {"a": 4.677, "c": 9.3}, "sites": [["Mg", "2a", 0, 0, 0], ["Zn", "4e", 0, 0, 0.3336], ["F", "4f", 0.2996, 0.2996, 0], ["F", "8j", 0.3046, 0.3046, 0.3365]], "relaxed_in": "r²SCAN", "starting_structure": "a calculated one from the Alexandria database"}, "ground_state": {"method": "r²SCAN", "program": "dft", "energy_above_hull_meV_per_atom": 2, "magnetic_order": "none"}, "notes_on_the_results": {"notes": ["The Born charges, as means over directions and each element's atoms, are 2.08 for Mg, 2.25 for Zn and −1.10 for F. A line's dipole needn't follow from the mean Born charges, since their principal values run from −1.49 to −0.73 for F."]}, "run_times": {"this_property": ["r²SCAN DFPT Γ-point phonons, permittivity and Born charges with their ground state (18 atoms, 75 k-points, further k-points of its own for the field's response): 46 s on 16 vCPUs (Intel Xeon)."]}}